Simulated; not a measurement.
{"formula": "Zr2NiAl3", "space_group": "R-3m", "property": "electric field gradients and quadrupole couplings", "method": {"name": "r²SCAN", "program": "our DFT code", "known_error": "In our tests on 74 crystals, none a known magnet or with a U, 83 quadrupole couplings lay typically 10% from the measured ones, but small ones can be far off, and in four salts with nearly degenerate d orbitals Fe's Mössbauer splittings were mostly 1.6 to 3 times too large."}, "notes": ["The gradients are for atoms at rest. Vzz is the tensor's principal value of largest size. A coupling is the size of eQVzz/h, for the isotope's tabulated quadrupole moment Q (Stone, IAEA, INDC(NDS)-0833, 2021).", "The gradient at Ni is less sure than the known error says. In our repeats of gradients over 0.3 × 10²¹ V/m² that passed our other checks, our DFT code's and VASP's sizes differed by over a quarter at 17 of 48 sites of Ni and 12 of 44 of Ir, against 4% of all others.", "The gradients are those of the magnetic state, whose order, uneven filling of the orbitals or slight distortion can give a site a gradient or an asymmetry that the structure's symmetry forbids. Where it makes a site's atoms differ, the largest is given. An NQR line leaves out the hyperfine field of that order, which would split it."], "caution": "Some of these results are doubtful; see the notes after them.", "structure": {"cell": {"a": 5.257, "c": 12.473}, "sites": [["Zr", "6c", 0, 0, 0.3734], ["Ni", "3a", 0, 0, 0], ["Al", "9d", 0.5, 0, 0.5]], "relaxed_in": "r²SCAN", "starting_structure": "a calculated one from the Materials Project"}, "values": {"sites": {"Zr": {"Vzz_1e21_V_per_m2": -2.09, "asymmetry": 0.0, "isotope": "91Zr", "quadrupole_coupling_size_MHz": 8.9, "highest_NQR_line_MHz": 2.67}, "Ni": {"Vzz_1e21_V_per_m2": 1.85, "asymmetry": 0.0, "isotope": "61Ni", "quadrupole_coupling_size_MHz": 7.25, "highest_NQR_line_MHz": 3.63}, "Al": {"Vzz_1e21_V_per_m2": -1.06, "asymmetry": 0.8, "Vzz_axis": "along c", "isotope": "27Al", "quadrupole_coupling_size_MHz": 3.76, "highest_NQR_line_MHz": 1.03}}}, "ground_state": {"method": "r²SCAN", "program": "our DFT code", "energy_above_hull_meV_per_atom": 8, "magnetic_order": "antiferromagnetic"}, "notes_on_the_results": {"notes": ["By Löwdin's projections, Al's p orbital along the axis of Vzz holds 0.95 electrons, and the two across it 0.78 each on average. These counts move charge from anions to cations, so they compare only between sites with like neighbours, and to about 0.03 electron. In our tests an imbalance of under 0.2 electron followed the gradient poorly.", "At Zr and Ni, a coarser mesh of k-points may change the gradient by up to a quarter, or by 0.04 × 10²¹ V/m² where it is small.", "The remaining notes are on the crystal's structure and ground state.", "DFT often gives a metal weak moments that the real one lacks, so this one's may not be real."]}, "run_times": {"this_property": ["Our DFT code, r²SCAN single point with electric field gradients, 2 runs (12 atoms, spin-polarised): 16 s (500 k-points) and 28 s (1,323 k-points) on 16 vCPUs (AMD EPYC).", "Our DFT code, r²SCAN single point (12 atoms, 500 k-points, spin-polarised): 16 s on 16 vCPUs (AMD EPYC).", "Together these used 16 vCPU-minutes."]}}